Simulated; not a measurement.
{"formula": "GdYCu2O4", "space_group": "P-3m1", "property": "magnetic ordering temperature, exchange couplings and magnons", "method": {"name": "r²SCAN fit to collinear orders' energies, with a classical Monte Carlo", "program": "The DFT code and UppASD 6.0.2", "known_error": "Our tests had too few crystals with such spins to give its error."}, "notes": ["These values belong to the calculated collinear order, which may well not be the real one, and another order would have others.", "The couplings are from the energies of collinear orders, with the relaxed crystal held. 14 runs were made, in cells of up to 32 atoms. The k-meshes have 64 to 144 points.", "The model leaves out anisotropy, which can hold a collinear order against a small gain.", "The Curie–Weiss temperature is much rougher than an ordering temperature, and can have the wrong sign where couplings compete.", "A coupling's neighbours are the number of such pairs that an atom of its first site has, on average.", "With the same couplings, quantum spins S would have mean-field and Curie–Weiss temperatures (S + 1)/S times as large as these classical ones.", "The model leaves out the spins' dipolar energy, which matters where they order at a few kelvin.", "The remaining notes are on the crystal's structure and ground state.", "r²SCAN binds monovalent Cu in oxides too weakly against divalent Cu and the metal, by about 0.1 eV for each Cu atom in our test against measurement. So it makes Cu₂O unstable against CuO and Cu, though the real one is stable.", "The gap in r²SCAN is typically 20 to 30% too narrow, by our tests.", "r²SCAN can choose the wrong magnetic order, or give one to a crystal that really has none."], "caution": "Some of these results are doubtful; see the notes after them.", "values": {"neel_temperature_K": null, "mean_field_temperature_K": null, "curie_weiss_temperature_K": -27, "model_keeps_the_order": false, "magnon_bandwidth_meV": null, "mean_spins_with_what_they_induce_μB": {"Gd": 7.0}, "chief_couplings": [{"pair": "Gd–Gd", "distance_Å": 3.57, "neighbours": 6, "spins": "67% opposed", "J_meV": -1.17}, {"pair": "Gd–Gd", "distance_Å": 6.19, "neighbours": 6, "spins": "33% opposed", "J_meV": 0.0}, {"pair": "Gd–Gd", "distance_Å": 7.14, "neighbours": 6, "spins": "67% opposed", "J_meV": 0.0}, {"pair": "Gd–Gd", "distance_Å": 11.33, "neighbours": 2, "spins": "parallel", "J_meV": 0.0}]}, "structure": {"cell": {"a": 3.572, "c": 11.332}, "sites": [["Gd", "1a", 0, 0, 0], ["Y", "1b", 0, 0, 0.5], ["Cu", "2d", "1/3", "2/3", 0.2519], ["O", "2d", "1/3", "2/3", 0.0926], ["O", "2d", "1/3", "2/3", 0.4113]], "relaxed_in": "r²SCAN", "starting_structure": "a calculated one from the Open Quantum Materials Database"}, "ground_state": {"method": "r²SCAN", "program": "dft", "energy_above_hull_meV_per_atom": 23, "magnetic_order": "antiferromagnetic"}, "notes_on_the_results": {"notes": ["They are fitted to E = −Σ J e·e over pairs of unit vectors, so a positive J favours parallel spins. There are 4 couplings, out to 11.3 Å, which take in those of longer bonds. The fit misses the energies by 0.00 meV per spin, where those energies span 4.7 meV per spin.", "All of one atom's couplings add up to: Gd +2.34 meV. In such a sum each counts as positive where it favours this order. In the model, parallel spins lie 4.7 meV per spin above this order, with the structure held.", "Cooled in UppASD, the model ends in a spiral or canted state, 0.58 meV per spin below this order. That gain is 33.1% of the cooled state's energy. In that state the Gd–Gd pairs at 3.57 Å that are parallel in this order have a mean cosine of −0.50, and the Gd–Gd pairs at 3.57 Å that are opposed in this order have a mean cosine of −0.50.", "In a classical Monte Carlo (UppASD) the cooled state orders at 4.1 K, against 14 K in mean field. Since that state isn't the collinear order that was calculated, neither of its temperatures is given as a value. In one direction its order has next to no stiffness, since its layers or chains are hardly coupled or since couplings cancel, and a lone layer or chain of such spins never quite orders. So the Monte Carlo's figure is only an estimate: the temperature at which the order spreads across the finite sample that was simulated, or across one of its layers. Whether and where the real crystal orders would depend on its anisotropy and on quantum fluctuations, which are left out."]}, "run_times": {"this_property": ["r²SCAN single point, 14 runs (spin-polarised): from 26 s (16 atoms, 144 k-points) to 5.3 min (32 atoms, 72 k-points) on 4 vCPUs (Intel Xeon), summing to 34 min.", "UppASD, classical Heisenberg Monte Carlo temperature scan with the model's ground state (4 spins and 40 couplings per cell, supercells of some thousands of spins): 57 s on 16 vCPUs (AMD EPYC).", "Together these used 2.5 vCPU-hours."]}}